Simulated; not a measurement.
{"formula": "CuZnTe2", "space_group": "I-42d", "property": "relaxed structure and formation energy", "method": {"name": "r²SCAN+rVV10", "program": "dft"}, "notes": ["A learned potential took the relaxation's first steps, and DFT finished it. No distortion of lower symmetry was looked for, except any that an order of spins or orbitals brings, so the crystal may be unstable against one.", "The values with spin–orbit coupling rest on a further run, with no atom moved. All the others leave it out.", "The hull is built from a list of measured and predicted phases of these elements, in the same method. Most of those were relaxed by a learned potential and then loosely by DFT, which in a few left the potential's cell as it was.", "In our tests the cohesive energies of 22 transition metals missed by 0.4 eV per atom on average, and a compound carries its elements' errors in proportion.", "The states at the Fermi level are averaged over about 0.1 eV.", "The formation energy is relative to fcc Cu, hcp Zn and trigonal Te.", "Our list of phases has no other structure of this formula, so none was compared."], "structure": {"cell": {"a": 5.94, "c": 11.884}, "sites": [["Cu", "4a", 0, 0, 0], ["Zn", "4b", 0, 0, 0.5], ["Te", "8d", 0.237, 0.25, 0.125]], "relaxed_in": "r²SCAN+rVV10", "before_relaxation": {"source": "a calculated one from the Alexandria database", "space_group": "I-42d", "cell": {"a": 6.039, "c": 12.053}, "sites": [["Cu", "4a", 0, 0, 0], ["Zn", "4b", 0, 0, 0.5], ["Te", "8d", 0.2361, 0.25, 0.125]]}}, "values": {"formation_energy_eV_per_atom": -0.25, "energy_above_hull_meV_per_atom": 51, "cohesive_energy_eV_per_atom": 2.96, "band_gap_eV": 0.0, "states_at_fermi_level_per_eV_per_atom": 0.63, "unenhanced_sommerfeld_coefficient_mJ_per_K2_per_mol_of_atoms": 1.49, "density_g_per_cm3": 6.09, "volume_Å3_per_atom": 26.2, "magnetic_order": "none", "formation_energy_with_spin_orbit_eV_per_atom": -0.25, "band_gap_with_spin_orbit_eV": 0.0, "states_at_fermi_level_with_spin_orbit_per_eV_per_atom": 0.57, "dimensions_of_bonding": 3, "is_polar": false, "nearest_neighbours_Å": {"Cu–Te": 2.53, "Zn–Te": 2.62}, "neighbours": {"Cu": "4 Te at 2.53 Å [CuTe₄ tetrahedron]", "Zn": "4 Te at 2.62 Å [ZnTe₄ tetrahedron]", "Te": "2 Cu at 2.53 Å and 2 Zn at 2.62 Å"}, "lowest_mixture_of_other_formulas": [{"formula": "CuTe", "space_group": "Pmmn", "share_of_atoms": 0.5, "formation_energy_eV_per_atom": -0.069, "structure_is_from": "the Materials Project"}, {"formula": "ZnTe", "space_group": "F-43m", "share_of_atoms": 0.5, "formation_energy_eV_per_atom": -0.534, "structure_is_from": "the Materials Project"}], "energy_above_that_mixture_meV_per_atom": 51}, "notes_on_the_results": {"notes": ["Through its 4 Te, Cu shares corners with 4 Cu (Cu–Te–Cu 112°) and 8 Zn. Through its 4 Te, Zn shares corners with 8 Cu and 4 Zn (Zn–Te–Zn 107°).", "No lower state came from starting with parallel or opposed spins."], "on_the_method": {"known_error": "On compounds with a large volume per atom in our tests, it missed measured formation enthalpies by 0.06 eV per atom and volumes by 1.7% on average. Its competing phases and elements may have used any of our builds. Put on one zero, their energies agreed within 0.13 meV per atom in nine of ten, but about one magnetic run in fifty ended in another state."}}, "run_times": {"relaxation_and_ground_state": ["The learned potential PET-MAD, first guess at the structure, which DFT may not use (8 atoms): 9 s on 4 vCPUs (AMD EPYC).", "r²SCAN+rVV10 single point, 9 runs (8 atoms): from 8 s (144 k-points, light settings) to 19 s (432 k-points) on 4 vCPUs, summing to 1.9 min.", "r²SCAN+rVV10 single point, 3 runs (16 atoms, spin-polarised, light settings): from 15 s (72 k-points) to 18 s (108 k-points) on 16 vCPUs, summing to 48 s.", "r²SCAN+rVV10 relaxation (8 atoms, 200 k-points, 5 steps): 9 s on 16 vCPUs (AMD EPYC).", "r²SCAN+rVV10 single point with band energies (8 atoms, 200 k-points, bands at 112 k-points): 14 s on 16 vCPUs (AMD EPYC).", "r²SCAN+rVV10 single point with density of states (8 atoms, 5×5×5 k-mesh, 10×10×10 k-mesh for the density of states): 11 s on 16 vCPUs (AMD EPYC).", "r²SCAN+rVV10+SOC single point with density of states (8 atoms, 5×5×5 k-mesh, 10×10×10 k-mesh for the density of states): 19 s on 16 vCPUs (AMD EPYC).", "Together these used 35 vCPU-minutes."]}}